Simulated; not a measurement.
{"formula": "Hf2ZrPt4Sb4", "space_group": "I-42m", "property": "band gap under pressure", "method": {"name": "r²SCAN, from cells of slightly less and more volume with the shape and atoms relaxed, at 0 K", "program": "dft", "known_error": "In our tests of r²SCAN on nine mostly stiff crystals without moments, the gap's dE/d ln V was on average 1.0 eV from the measured one and its dE/dP 7 meV per GPa, though a soft crystal's error per GPa can be many times that."}, "notes": ["The slopes leave out spin–orbit coupling, which can change them.", "The remaining notes are on the crystal's structure and ground state.", "The gap in r²SCAN is typically 20 to 30% too narrow, by our tests.", "With spin–orbit coupling a gap in r²SCAN is usually too narrow, so it needn't be nearer the real one than the gap without."], "caution": "Some of these results are doubtful; see the notes after them.", "structure": {"cell": {"a": 6.371, "c": 12.482}, "sites": [["Hf", "4d", 0, 0.5, 0.25], ["Zr", "2a", 0, 0, 0], ["Pt", "8i", 0.2358, 0.2358, 0.1321], ["Sb", "4c", 0, 0.5, 0], ["Sb", "4e", 0, 0, 0.2662]], "relaxed_in": "r²SCAN", "starting_structure": "a calculated one from the Open Quantum Materials Database"}, "values": {"gap_slope_with_pressure_meV_per_GPa": null, "gap_slope_with_log_volume_eV": null, "least_direct_gap_slope_with_log_volume_eV": -0.59, "hydrostatic_bulk_modulus_GPa": 126}, "ground_state": {"method": "r²SCAN", "program": "dft", "energy_above_hull_meV_per_atom": 0, "band_gap_eV": 1.27, "band_gap_with_spin_orbit_eV": 1.12, "magnetic_order": "none"}, "notes_on_the_results": {"notes": ["With 2% less and more volume (steps of 0.02 in ln V), and the shape and atoms relaxed, the pressure changes by +2.64 and −2.40 GPa, which is a bulk modulus of 126 GPa. Each 1% of volume changes a by 0.33% and c by 0.35%.", "The r²SCAN gap changes by +42 meV when squeezed and by −57 meV when stretched. Those make no single slope, as the top of the valence bands moves to another k-point when stretched. The squeezed side alone gives a dE/d ln V of −2.11 eV and the stretched side −2.86, and neither counts as a result.", "The least direct gap changes by +12 meV when squeezed and by −12 meV when stretched, so its dE/d ln V is −0.59 eV and its dE/dP is 4.7 meV per GPa.", "A slope of under 1 eV in the volume is within the method's error, so even its sign is unsure."]}, "run_times": {"this_property": ["r²SCAN relaxation in a fixed cell, 5 runs (11 atoms, 147 k-points): from 14 s (1 step) to 23 s (4 steps) on 16 vCPUs (AMD EPYC), summing to 96 s.", "r²SCAN single point with band energies, 3 runs (11 atoms, bands at 32 k-points): from 26 s (36 k-points) to 26 s (32 k-points) on 4 vCPUs (AMD EPYC), summing to 78 s.", "Together these used 31 vCPU-minutes."]}}